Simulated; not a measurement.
{"formula": "CeS2Br2", "space_group": "C2/m", "property": "one free layer's structure and bands, and the energy to peel it off the crystal", "method": {"name": "r²SCAN+rVV10, with HSE06 for the gap that is marked so", "program": "dft", "known_error": "In our tests its exfoliation energies lay within the wide scatter of measurements for three crystals and 35% under the one measurement for a fourth, the gaps of 11 monolayers were on average a fifth narrower than tunnelling spectra give on a substrate (which itself narrows them), and the ionisation energies of three dichalcogenides were within 0.15 eV of the usual values on a substrate, so that with the narrow gaps their affinities came out 0.4 to 0.6 eV too large, while wide-gap BN's ionisation energy was 1.5 eV too small. Those tests were all without HSE06."}, "notes": ["Here k is in the reciprocal vectors of the layer's cell.", "The layer's values leave out spin–orbit coupling.", "The shortest contact between the crystal's layers is S–S.", "The layer was relaxed with about 14 Å of vacuum between its images, keeping its symmetry, and wasn't tested for distortions or unstable vibrations. Its cell is converged to about 0.3% by its stress, with any steps made between relaxations in fixed cells.", "The space group and the ground state are the bulk crystal's, as are the sizes of the errors in the later notes, though their warnings about the method hold for the layer too.", "The remaining notes are on the crystal's structure and ground state.", "r²SCAN leaves the 4f electron of trivalent Ce at the Fermi level, which can make an insulator a metal. A partly filled 4f shell has several states in r²SCAN, and a calculation can end in one that is up to 0.1 eV per atom above the lowest."], "caution": "Some of these results are doubtful; see the notes after them.", "structure": {"free_layer": {"layer_group_in_its_standard_setting": "c2/m11", "cell": {"a": 7.166, "b": 7.357, "gamma": 119.15}, "columns": ["element", "x", "y", "height_Å"], "atoms": [["Ce", 0.1489, 0.2978, 0.0], ["Ce", 0.8511, 0.7022, 0.0], ["S", 0.9716, 0.0, -2.021], ["S", 0.7418, 0.0, -0.82], ["S", 0.2582, 0.0, 0.82], ["S", 0.0284, 0.0, 2.021], ["Br", 0.1218, 0.6009, -1.698], ["Br", 0.5209, 0.3991, -1.698], ["Br", 0.4791, 0.6009, 1.698], ["Br", 0.8782, 0.3991, 1.698]], "relaxed_in": "r²SCAN+rVV10"}, "bulk_crystal": {"cell": {"a": 7.107, "b": 12.938, "c": 7.022, "beta": 112.02}, "sites": [["Ce", "4g", 0, 0.1474, 0], ["S", "4i", 0.1348, 0, 0.313], ["S", "4i", 0.3085, 0, 0.1382], ["Br", "8j", 0.2647, 0.3033, 0.2532]], "relaxed_in": "r²SCAN+rVV10", "starting_structure": "a calculated one from the Alexandria database"}}, "values": {"exfoliation_energy_meV_per_Å2": 11.8, "exfoliation_energy_meV_per_atom": 54, "exfoliation_energy_from_a_better_stacking_meV_per_Å2": 12.3, "layer_band_gap_eV": 0.81, "layer_gap_is_direct": null, "layer_least_direct_gap_eV": 0.82, "layer_least_direct_gap_at": "k = (0.5, 0)", "layer_band_gap_hse06_eV": 1.8, "layer_ionisation_energy_eV": 6.49, "layer_electron_affinity_eV": 5.68, "layer_magnetic_order": "none", "layer_thickness_between_outermost_nuclei_Å": 4.04, "layer_strain_when_freed_percent": {"least": -0.7, "greatest": 0.8}, "layer_spacing_in_the_crystal_Å": 6.51, "shortest_contact_between_layers_Å": 3.79}, "ground_state": {"method": "r²SCAN+rVV10", "program": "dft", "energy_above_hull_meV_per_atom": 51, "magnetic_order": "none"}, "notes_on_the_results": {"notes": ["By an estimate from runs of rigid layers, the crystal would gain 0.5 meV/Å² by sliding its layers to another stacking.", "The layer's gap comes out indirect, with its valence top at k = (0.5, 0) and its conduction bottom at k = (0, 0.5), but by under 0.1 eV, too little for the method to settle.", "In HSE06, by the DFT code, at the same positions and without spin–orbit coupling, the layer's gap is 1.80 eV, direct or nearly so. The crystal's gap in HSE06 is 1.70 eV.", "The remaining notes are on the crystal's structure and ground state.", "The crystal's relaxation moved far from the starting structure.", "At its size, the gap in r²SCAN+rVV10 is typically 20 to 40% too narrow, by our tests, and can be under half the real one.", "Its Ce comes out tetravalent, with no moment, which is doubtful in a compound without N, O, F or Cl: in our tests Ce was trivalent in all 30 such compounds that had a gap and a measured structure, though most of their formulas ask for that. So the real crystal, if it exists, may have moments on Ce, and then a narrower gap or none, whatever the method's usual error."]}, "run_times": {"this_property": ["r²SCAN+rVV10 single point, 5 runs (10 atoms, 150 k-points): 5 to 15 s each on 16 vCPUs (Intel Xeon), summing to 50 s.", "r²SCAN+rVV10 single point, 2 runs (10 atoms, 25 k-points, cell with vacuum): 23 s each on 4 vCPUs (Intel Xeon).", "r²SCAN+rVV10 relaxation in a fixed cell, 4 runs (10 atoms, 25 k-points, cell with vacuum): from 9 s (4 steps) to 15 s (5 steps) on 16 vCPUs, summing to 50 s.", "r²SCAN+rVV10 single point with band energies, 2 runs (10 atoms, 25 k-points, cell with vacuum): 20 s (bands at 60 k-points) and 31 s (bands at 82 k-points) on 16 vCPUs (Intel Xeon).", "HSE06 single point with band energies (10 atoms, 12 k-points, bands at 1 k-point, cell with vacuum): 2.3 min on 32 vCPUs (Intel Xeon).", "HSE06 single point with band energies (10 atoms, 60 k-points, bands at 2 k-points): 3.6 min on 16 vCPUs (Intel Xeon).", "Together these used 2.9 vCPU-hours."]}}